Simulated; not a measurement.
{"formula": "ZrTi7N8", "space_group": "Fm-3m", "property": "dilute substitutional solute", "of": {"solute": "O", "on_the_site_of": "N"}, "method": {"name": "r²SCAN supercell, relaxed in a fixed cell and corrected for its strain", "program": "dft", "known_error": "In pure non-magnetic metals, plain r²SCAN missed 22 measured heats of solution by 0.13 eV on average and up to 0.5, 32 changes of volume by 0.6 Å³ and up to 3.8, with transition metals' the worst, and 18 bindings with a vacancy by 0.07 eV and up to 0.2, and all three heats at saturation were 0.3 to 0.7 eV too high; no compound was checked."}, "notes": ["One atom of O took the place of one of N in a supercell of 96 atoms that repeats every 10.5 Å, and the atoms were relaxed in the fixed cell. Each of two unlike sites was calculated.", "No site between the atoms was calculated. Each relaxation kept its starting symmetry, so a lower form with less would have been missed. Zero-point motion and the entropy of vibrations are left out.", "An element's sites are numbered in the order in which the structure lists them."], "values": {"replaces": "N", "site": ["N", "8c", 0.25, 0.25, 0.25], "heat_of_solution_from_its_element_eV": -4.68, "chemical_potential_of_the_replaced_atom_for_that_heat_from_its_element_eV": -2.92, "heat_of_solution_at_saturation_eV": 0.44, "change_of_volume_Å3_per_solute_atom": 1.2}, "structure": {"cell": {"a": 8.569}, "sites": [["Zr", "4a", 0, 0, 0], ["Ti", "4b", 0.5, 0.5, 0.5], ["Ti", "24d", 0, 0.25, 0.25], ["N", "8c", 0.25, 0.25, 0.25], ["N", "24e", 0.2561, 0, 0]], "relaxed_in": "r²SCAN", "starting_structure": "an ordered model of a disordered alloy, made by putting other elements into a structure from the Materials Project or the Crystallography Open Database and relaxing it with the learned potential PET-OMat"}, "ground_state": {"method": "r²SCAN", "program": "dft", "energy_above_hull_meV_per_atom": 33, "magnetic_order": "none"}, "notes_on_the_results": {"notes": ["Its heat of solution on N1 is −4.68 eV, counted from O₂ molecules, so dissolving it gives off heat. That is for the growth of the host that favours the solute most, with a chemical potential, counted from the element at 0 K, of −2.92 eV for N, in equilibrium with solid ZrN from our own calculations and solid Ti₆N₅ from Alexandria. It would be −4.62 eV on N2. At saturation the heat on N1 is 0.44 eV, with chemical potentials, counted from the elements at 0 K, of −5.12 eV for O and −2.92 eV for N, in equilibrium with solid TiN from the Materials Project, solid Ti₆N₅ from Alexandria and solid ZrO₂ from the Materials Project. That heat depends on how stable solid Ti₆N₅ really is, for which only a predicted structure was used. The higher that is, the less dissolves there. The other elements' sites weren't calculated, and may be cheaper. The host lies 33 meV per atom above its competing phases, which set the chemical potentials. Its own atoms' are on average that much higher, and one element's may be several times that, which would shift the heats.", "Relaxing moves the nearest atoms: 6 Ti by 0.11 Å outwards on average. By the cell's stress and the host's bulk modulus, each atom of O would swell the crystal by 1.2 Å³, or 12% of a mean atom's volume. No moment was put on the solute."]}, "run_times": {"this_property": ["Choice of a supercell: 2 s on 16 vCPUs (AMD EPYC).", "r²SCAN single point, 3 runs (16 atoms, 1,080 k-points): 44 s to 2.0 min each on 4 vCPUs (Intel Xeon), summing to 3.6 min.", "r²SCAN single point (96 atoms, 3×3×3 k-mesh, spin-polarised): 6 s on one H100 GPU.", "r²SCAN single point, 3 runs (96 atoms): from 6.4 min (3×3×3 k-mesh, spin-polarised) to 9.1 min (180 k-points) on 16 vCPUs, summing to 24 min.", "r²SCAN relaxation in a fixed cell, 2 runs (96 atoms, 3×3×3 k-mesh): 6 s (7 steps) and 7 s (8 steps) on one H100 GPU.", "r²SCAN relaxation in a fixed cell, 2 runs (96 atoms, 3×3×3 k-mesh, 5 steps): 70 to 74 s each on 16 vCPUs (AMD EPYC).", "Together these used 7.3 vCPU-hours and 18 s of an H100.", "Its runs, timed or not, include those on the perfect crystal, but not any shared ones behind its elements' energies and its competing phases."]}}